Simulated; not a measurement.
{"formula": "Mn8O13F3", "space_group": "P1", "property": "magnetic ground state among collinear orders", "method": {"name": "r²SCAN+U (U = 1.7 eV on Mn)", "program": "dft", "known_error": "On oxides and halides with a U in our tests, it told rightly whether a magnet has a net moment or is an antiferromagnet in 158 of 184, missed measured ordered moments by 0.3 μB on average, and gave an order to 10 of 11 that really have none. Its competing phases and elements may have used any of our builds. Put on one zero, their energies agreed within 0.13 meV per atom in nine of ten, but about one magnetic run in fifty ended in another state."}, "notes": ["The moments are spins alone, and a site's is that within a sphere whose radius is about 0.4 of its atom's shortest bond.", "A label such as Mn1 counts that element's sites, in the structure's order.", "The polarisation is averaged over about 0.1 eV."], "caution": "Some of these results are doubtful; see the notes after them.", "structure": {"cell": {"a": 4.885, "b": 6.951, "c": 7.07, "alpha": 101.63, "beta": 90.64, "gamma": 90.43}, "sites": [["Mn", "1a", 0, 0, 0], ["Mn", "1a", -0.0001, 0.4811, 0.5156], ["Mn", "1a", 0.4652, 0.3441, 0.1473], ["Mn", "1a", 0.4831, 0.323, 0.6676], ["Mn", "1a", 0.4987, 0.8235, 0.6609], ["Mn", "1a", 0.5192, 0.8469, 0.1482], ["Mn", "1a", 0.9654, 0.4767, 0.0126], ["Mn", "1a", 0.9788, 0.9802, 0.5117], ["O", "1a", 0.1444, 0.4703, 0.2576], ["O", "1a", 0.154, 0.2299, 0.5203], ["O", "1a", 0.1703, 0.9612, 0.7435], ["O", "1a", 0.285, 0.3479, 0.9215], ["O", "1a", 0.3198, 0.5726, 0.6378], ["O", "1a", 0.3301, 0.0856, 0.1398], ["O", "1a", 0.648, 0.5893, 0.1396], ["O", "1a", 0.6642, 0.0716, 0.6329], ["O", "1a", 0.6759, 0.8552, 0.9155], ["O", "1a", 0.7859, 0.2493, 0.0194], ["O", "1a", 0.8159, 0.4664, 0.7528], ["O", "1a", 0.8224, 0.7282, 0.5188], ["O", "1a", 0.8316, 0.9702, 0.2545], ["F", "1a", 0.175, 0.7243, 0.019], ["F", "1a", 0.3108, 0.8485, 0.3892], ["F", "1a", 0.6637, 0.3505, 0.3932]], "relaxed_in": "r²SCAN+U (U = 1.7 eV on Mn)", "starting_structure": "a calculated one from the Materials Project"}, "values": {"magnetic_order": "ferromagnetic", "kind_of_order_is_decided_in_this_method": false, "net_moment_μB_per_formula_unit": 27.0, "magnetisation_T": 1.34, "site_moments_μB": {"Mn1": 3.32, "Mn2": 2.74, "Mn3": 2.71, "Mn4": 3.34, "Mn5": 3.24, "Mn6": 2.82, "Mn7": 2.72, "Mn8": 2.75, "O1": -0.04, "O2": -0.06, "O3": -0.08, "O4": -0.04, "O5": -0.05, "O6": -0.07, "O8": -0.05, "O9": -0.09, "O10": -0.05, "O11": -0.1, "O12": -0.07, "O13": -0.05, "F1": 0.04, "F2": 0.04, "F3": 0.04}, "spin_polarisation_at_fermi_level_percent": 100, "whole_band_gap_of_the_insulating_spin_eV": 3.11, "list_of_orders": [{"order": "parallel spins", "energy_meV_per_magnetic_atom": 0}, {"order": "spins opposed in none of the Mn3–Mn7 pairs at 2.84 Å, none of the Mn5–Mn8 pairs at 2.88 Å, none of the Mn2–Mn4 pairs at 2.90 Å, all of the Mn6–Mn8 pairs at 3.37 Å, none of the Mn6–Mn7 pairs at 3.38 Å, none of the Mn2–Mn5 pairs at 3.40 Å, none of the Mn4–Mn8 pairs at 3.43 Å and none of the Mn2–Mn8 pairs at 3.48 Å", "energy_meV_per_magnetic_atom": 8.1}, {"order": "spins opposed in none of the Mn3–Mn7 pairs at 2.84 Å, none of the Mn5–Mn8 pairs at 2.88 Å, all of the Mn2–Mn4 pairs at 2.90 Å, none of the Mn6–Mn8 pairs at 3.37 Å, none of the Mn6–Mn7 pairs at 3.38 Å, all of the Mn2–Mn5 pairs at 3.40 Å, none of the Mn4–Mn8 pairs at 3.43 Å and all of the Mn2–Mn8 pairs at 3.48 Å", "energy_meV_per_magnetic_atom": 8.5}, {"order": "spins opposed in all of the Mn3–Mn7 pairs at 2.84 Å, none of the Mn5–Mn8 pairs at 2.88 Å, none of the Mn2–Mn4 pairs at 2.90 Å, none of the Mn6–Mn8 pairs at 3.37 Å, all of the Mn6–Mn7 pairs at 3.38 Å, none of the Mn2–Mn5 pairs at 3.40 Å, none of the Mn4–Mn8 pairs at 3.43 Å and none of the Mn2–Mn8 pairs at 3.48 Å", "energy_meV_per_magnetic_atom": 11.8}]}, "ground_state": {"method": "r²SCAN+U", "program": "dft", "energy_above_hull_meV_per_atom": 60}, "notes_on_the_results": {"notes": ["By their coarse meshes of k-points, the list's energies can be several meV off.", "This is the lowest state found from 49 collinear starts. The list's distances and energies, per Mn, are from rougher runs with fewer k-points, on the structure relaxed from parallel spins. The list leaves out further states, from +8.9 up.", "The electrons with a U may settle in several states, and this is the lowest that a search found in this cell.", "It is a half-metal, with its gap in the minority spin.", "The crystal comes out as a metal with its U, which suits insulators: a U favours moments, and an order of charges or orbitals that would open a gap can be missed."]}}